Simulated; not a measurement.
{"formula": "Sr5In2Al3Sn", "space_group": "P-6m2", "property": "Mössbauer parameters", "of": {"nucleus": "119Sn"}, "method": {"name": "r²SCAN", "program": "dft", "known_error": "In our tests its isomer shifts missed 27 measured ones by 0.12 mm/s on average, and its splittings were typically a quarter off, and too large for tin(II)."}, "notes": ["The parameters are for atoms at rest. Velocities are for the γ ray of 23.87 keV. The splitting has the sign of eQVzz, for the excited level's tabulated quadrupole moment Q of −132 mb (Stone, IAEA, INDC(NDS)-0833, 2021).", "The isomer shift is against CaSnO₃ or SnO₂, from the density at the nucleus by a straight line that is fitted to the measured shifts of 27 sites. How well it ranks similar crystals hasn't been tested.", "Spin–orbit coupling is left out, which can move the gradients at and beside In and Sn. In our tests it moved some heavy elements' by next to nothing, and Bi's in Bi₂Se₃ by over half."], "structure": {"cell": {"a": 5.875, "c": 11.062}, "sites": [["Sr", "1a", 0, 0, 0], ["Sr", "2h", "1/3", "2/3", 0.3284], ["Sr", "2i", "2/3", "1/3", 0.1902], ["In", "2g", 0, 0, 0.3013], ["Al", "3k", 0.8234, 0.1766, 0.5], ["Sn", "1c", "1/3", "2/3", 0]], "relaxed_in": "r²SCAN", "starting_structure": "a calculated one, made by putting other elements into a structure from the Materials Project or the Crystallography Open Database and relaxing it with the learned potential PET-OMat"}, "values": {"sites": {"Sn": {"isomer_shift_mm_per_s": 1.95, "quadrupole_splitting_mm_per_s": -0.31, "Vzz_1e21_V_per_m2": 3.75, "asymmetry": 0, "Vzz_axis": "along c (towards a neighbouring Sr)"}}}, "ground_state": {"method": "r²SCAN", "program": "dft", "energy_above_hull_meV_per_atom": 17, "magnetic_order": "none"}, "notes_on_the_results": {"notes": ["At Sn, a coarser mesh of k-points changes the quadrupole splitting by 0.04 mm/s.", "By Löwdin's projections, Sn's valence shell holds 1.37 s and 3.16 p electrons, of which the p orbital along the axis of Vzz holds 1.01 electrons, and the two across it 1.08 each on average. These counts move charge from anions to cations, so they compare only between sites with like neighbours, and to about 0.03 electron. In our tests an imbalance of under 0.2 electron followed the gradient poorly. In a few test crystals an s electron was worth about +3.6 mm/s of shift, and a p electron −0.4."]}, "run_times": {"this_property": ["r²SCAN single point with electric field gradients (11 atoms, 726 k-points): 13 s on 16 vCPUs (AMD EPYC).", "r²SCAN single point with electric field gradients (11 atoms, 405 k-points): 25 s on 4 vCPUs (AMD EPYC).", "r²SCAN single point (11 atoms, 405 k-points): 25 s on 4 vCPUs (AMD EPYC).", "Together these used 6.8 vCPU-minutes."]}}